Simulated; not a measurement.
{"formula": "Tl3CrBr6", "space_group": "P2_1/c", "property": "band gap", "method": {"name": "HSE06, without phonons or spin–orbit coupling, but for the values that name the coupling", "program": "dft", "known_error": "In our tests on 44 magnetic insulators of 3d metals, HSE06 missed the measured gap, mostly an edge of absorption, by 0.7 eV on average, and was usually too wide."}, "notes": ["The least direct gap is taken within one spin.", "That is with the moments along c, and is only an estimate, since a magnet's band edges may be other states in the two methods.", "Coordinates of k are in the reciprocal axes of the conventional cell.", "The remaining notes are on the crystal's structure and ground state.", "r²SCAN+U+rVV10 can choose the wrong magnetic order, or give one to a crystal that really has none."], "caution": "The crystal's structure or ground state is in some doubt; see the notes after the results.", "values": {"band_gap_eV": 2.18, "gap_type": "indirect", "valence_top_at": "zone-boundary point k = (0, 0.5, 0.5)", "conduction_bottom_at": "zone-boundary point k = (0.5, 0, 0)", "least_direct_gap_eV": 2.24, "least_direct_gap_at": "zone-boundary point k = (0.5, 0, 0)", "band_gap_with_spin_orbit_eV": 2.1, "sizes_of_the_largest_moments_within_atomic_spheres_μB": {"Cr": 2.94}}, "structure": {"cell": {"a": 7.075, "b": 8.322, "c": 12.34, "beta": 120.2}, "sites": [["Tl", "2a", 0, 0, 0], ["Tl", "4e", 0.1981, 0.0908, 0.7515], ["Cr", "2d", 0.5, 0, 0.5], ["Br", "4e", 0.1615, 0.1495, 0.4633], ["Br", "4e", 0.295, 0.7353, 0.4364], ["Br", "4e", 0.4025, 0.0503, 0.2763]], "relaxed_in": "r²SCAN+U+rVV10 (U = 1 eV on Cr)", "starting_structure": "a calculated one from the Alexandria database"}, "ground_state": {"method": "r²SCAN+U+rVV10", "program": "dft", "energy_above_hull_meV_per_atom": 27, "band_gap_eV": 1.55, "band_gap_with_spin_orbit_eV": 1.47, "magnetic_order": "ferromagnetic", "kind_of_order_is_decided_in_this_method": false}, "notes_on_the_results": {"notes": ["Both edges belong to the majority spin.", "The gap with spin–orbit coupling is HSE06's, less the 0.08 eV that the coupling takes from the gap in r²SCAN+U+rVV10 on this structure.", "The remaining notes are on the crystal's structure and ground state.", "Another structure of this formula, one built by analogy with a form of Rb₃CrBr₆, in space group R-3c, lies 7 meV per atom below the crystal.", "The magnetic order is undecided, since the lowest states are too close to rank with confidence. The spins lie 7.1 Å or more apart and hardly couple, so they would be paramagnetic at all but the lowest temperatures.", "The gap depends on the order: in r²SCAN+U+rVV10 and on the same k-points, another state, with opposed spins and no net moment, has a gap that is 0.16 eV wider."]}, "run_times": {"this_property": ["HSE06 single point with band energies (20 atoms, 12 k-points, bands at 8 k-points, spin-polarised): 95 s on 16 vCPUs (Intel Xeon)."]}}